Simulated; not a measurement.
{"formula": "SrMgF4", "space_group": "Cmcm", "property": "relaxed structure and formation energy", "method": {"name": "r²SCAN", "program": "dft", "known_error": "On oxides and halides in our tests, it missed measured formation enthalpies by 0.07 eV per atom and volumes by 1% on average. Its competing phases and elements may have used any of our builds. Put on one zero, their energies agreed within 0.13 meV per atom in nine of ten, but about one magnetic run in fifty ended in another state."}, "notes": ["The hull is built from a list of measured and predicted phases of these elements, in the same method. Most of those were relaxed by a learned potential and then loosely by DFT, which in a few left the potential's cell as it was.", "A label such as F1 counts that element's sites, in the structure's order.", "The formation energy is relative to fcc Sr (ferromagnetic in r²SCAN, unlike the real metal; the moments lower that metal by about 8 meV per Sr atom), hcp Mg and F₂ molecules.", "A real form can lie above another if it is made at high pressure or temperature. DFT can also misrank two forms, as r²SCAN puts rutile above anatase, and hcp Co above bcc.", "The gap of a halide in r²SCAN is typically 25 to 35% too narrow, by our tests."], "caution": "Some of these results are doubtful; see the notes after them.", "structure": {"cell": {"a": 4.031, "b": 14.581, "c": 5.511}, "sites": [["Sr", "4c", 0, 0.3358, 0.25], ["Mg", "4c", 0, 0.0904, 0.25], ["F", "4a", 0, 0, 0], ["F", "4c", 0, 0.6, 0.25], ["F", "8f", 0, 0.1873, 0.0014]], "relaxed_in": "r²SCAN", "before_relaxation": {"source": "a calculated one from the Materials Project", "space_group": "Cmcm", "cell": {"a": 4.077, "b": 15.027, "c": 5.601}, "sites": [["Sr", "4c", 0, 0.331, 0.25], ["Mg", "4c", 0, 0.0884, 0.25], ["F", "4a", 0, 0, 0], ["F", "4c", 0, 0.6011, 0.25], ["F", "8f", 0, 0.186, 0.002]]}}, "values": {"formation_energy_eV_per_atom": -3.984, "energy_above_hull_meV_per_atom": 54, "cohesive_energy_eV_per_atom": 5.15, "band_gap_eV": 7.36, "gap_is_direct": false, "least_direct_gap_eV": 7.46, "density_g_per_cm3": 3.85, "volume_Å3_per_atom": 13.5, "magnetic_order": "none", "dimensions_of_bonding": 3, "is_polar": false, "nearest_neighbours_Å": {"Mg–F": 1.91, "Sr–F": 2.47}, "neighbours": {"Sr": "8 F (4 at 2.47, 2 at 2.56 and 2 at 2.91 Å) [4 more F at 3.42 Å]", "Mg": "6 F (2 at 1.91, 2 at 1.97 and 2 at 2.02 Å) [MgF₆ octahedron]", "F1": "2 Mg at 1.91 Å (180° apart)", "F2": "2 Mg at 2.02 Å (172° apart) and 2 Sr at 2.91 Å", "F3": "1 Mg at 1.97 Å and 3 Sr (2 at 2.47 and 1 at 2.56 Å)"}, "shortest_distances_of_other_pairs_Å": {"Sr–Mg": 3.58, "Mg–Mg": 3.81}, "lowest_mixture_of_other_formulas": [{"formula": "MgF2", "space_group": "P4_2/mnm", "share_of_atoms": 0.5, "formation_energy_eV_per_atom": -3.835, "structure_is_from": "the Materials Project"}, {"formula": "SrF2", "space_group": "Fm-3m", "share_of_atoms": 0.5, "formation_energy_eV_per_atom": -4.24, "structure_is_from": "the Materials Project"}], "energy_above_that_mixture_meV_per_atom": 54}, "measured": ["Measured: density 3.9 g/cm³ (X-ray density, X-ray powder diffraction).", "Measured on SrMgF4 (P21): volume 13.31 Å³/atom (298 K, diffraction).", "Measured on SrMgF4 (P21): volume 13.20 Å³/atom (150 K, diffraction)."], "notes_on_the_results": {"notes": ["A learned potential took the relaxation's first steps, and DFT finished it. Its relaxation looked for no distortion of lower symmetry, except any that an order of spins or orbitals brings. A separate calculation of its harmonic phonons, in the same method, gave an imaginary mode. That may mean that the crystal would distort at 0 K. These values are for the structure as given.", "Through its 8 F, Sr shares edges with 6 Sr and 5 Mg, and corners with 2 Sr. Through its 6 F, Mg shares edges with 5 Sr, and corners with 4 Mg (Mg–F–Mg 172 to 180°).", "Another structure of this formula, a measured one (COD 2012071) in space group P2_1, lies 38 meV per atom below the crystal. That structure has a formation energy of −4.022 eV per atom and 13.2 Å³ per atom, and is listed with 72 atoms in its primitive cell. On its own mesh of k-points, that structure's gap is 7.7 eV in r²SCAN.", "The relaxed crystal is itself among the listed phases, one from the Materials Project, and the Materials Project or the COD lists a sample in its space group.", "No moments survive from a start with parallel spins.", "The band gap is indirect, from a point near k = (0.5, 0.08, 0.25) to Γ. The least direct gap lies at Γ. Here k is in the reciprocal axes of the conventional cell."]}, "run_times": {"relaxation_and_ground_state": ["r²SCAN single point, 2 runs (12 atoms): 9 s (60 k-points, spin-polarised) and 15 s (240 k-points) on 4 vCPUs.", "r²SCAN relaxation (12 atoms, 60 k-points, 5 steps): 9 s on 4 vCPUs (Intel Xeon).", "r²SCAN single point with band energies, 2 runs (12 atoms, 60 k-points): 9 s (bands at 19 k-points) and 14 s (bands at 83 k-points) on 4 vCPUs.", "Together these used 3.7 vCPU-minutes."]}}